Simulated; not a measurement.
{"formula": "Cu2NiPSe4", "space_group": "P1", "property": "altermagnetism and spin splitting", "method": {"name": "r²SCAN", "program": "dft", "known_error": "Its classing of a given order agreed with a second analysis for all 137 antiferromagnets in our tests, so it is as sure as the calculated order and structure."}, "notes": ["The remaining notes are on the crystal's structure and ground state.", "r²SCAN can give a metal moments that are too large, or that the real one lacks, and can choose the wrong order."], "caution": "The crystal's structure or ground state is in some doubt; see the notes after the results.", "values": {"is_altermagnet": false, "largest_spin_moment_within_a_sphere_μB": 0.77}, "structure": {"cell": {"a": 5.399, "b": 5.515, "c": 6.553, "alpha": 113.6, "beta": 112.3, "gamma": 91.37}, "sites": [["Cu", "1a", 0, 0, 0], ["Cu", "1a", 0.2673, 0.7382, 0.4962], ["Ni", "1a", 0.7788, 0.2518, 0.4902], ["P", "1a", 0.5119, 0.4909, 0.9921], ["Se", "1a", 0.1384, 0.6132, 0.7545], ["Se", "1a", 0.397, 0.366, 0.2422], ["Se", "1a", 0.6342, 0.1256, 0.7359], ["Se", "1a", 0.8777, 0.8563, 0.255]], "relaxed_in": "r²SCAN", "starting_structure": "a calculated one from the Alexandria database"}, "ground_state": {"method": "r²SCAN", "program": "dft", "energy_above_hull_meV_per_atom": 107, "magnetic_order": "antiferromagnetic"}, "notes_on_the_results": {"notes": ["In the calculated order, spins are parallel out to 5.40 Å, and opposed in all of the Ni–Ni pairs at 5.52 Å and in all at 6.55 Å. The real crystal's pattern can be another.", "It isn't an altermagnet, since a translation takes one spin's atoms to the other's, which makes the two spins' bands the same at every k-point. None of the orders that were searched is one.", "The remaining notes are on the crystal's structure and ground state.", "The crystal's relaxation began in space group I-4 with 8 atoms in the primitive cell, and didn't keep that symmetry.", "Against the structure on which the magnetic orders were first compared, the lowest one's relaxation strains the crystal by up to 2.4% and shifts atoms by up to 0.12 Å.", "The ground state's bands, in r²SCAN, touch or overlap only slightly, and that functional can close a real gap."]}}